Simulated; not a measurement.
{"formula": "Ca4SbNTe", "space_group": "Cmcm", "property": "electric field gradients and quadrupole couplings", "method": {"name": "r²SCAN+rVV10", "program": "dft", "known_error": "In our tests on 74 crystals, 83 quadrupole couplings of various elements lay typically 10% from the measured ones, and within 25% four times in five, though small ones can be far off."}, "notes": ["The gradients are for atoms at rest. Vzz is the tensor's principal value of largest size. A coupling is the size of eQVzz/h, for the isotope's tabulated quadrupole moment Q (Stone, IAEA, INDC(NDS)-0833, 2021). A site's number counts its element's sites in the structure's order.", "Spin–orbit coupling is left out, which can move the gradients at and beside Sb and Te. In our tests it moved some heavy elements' by next to nothing, and Bi's in Bi₂Se₃ by over half.", "The remaining notes are on the crystal's structure and ground state.", "Without spin–orbit coupling, a narrow gap in r²SCAN+rVV10 of a compound of Sb, Te, Hg or Tl can be too wide as well as too narrow.", "With spin–orbit coupling a gap in r²SCAN+rVV10 is usually too narrow, so it needn't be nearer the real one than the gap without."], "structure": {"cell": {"a": 6.736, "b": 15.875, "c": 6.74}, "sites": [["Ca", "4c", 0, 0.0919, 0.25], ["Ca", "4c", 0, 0.403, 0.25], ["Ca", "8d", 0.25, 0.25, 0], ["Sb", "4c", 0, 0.8916, 0.25], ["N", "4c", 0, 0.2513, 0.25], ["Te", "4c", 0, 0.606, 0.25]], "relaxed_in": "r²SCAN+rVV10", "starting_structure": "a calculated one from the Alexandria database"}, "values": {"sites": {"Ca1": {"Vzz_1e21_V_per_m2": -4.67, "asymmetry": 0.56, "isotope": "43Ca", "quadrupole_coupling_size_MHz": 4.61, "highest_NQR_line_MHz": 0.955}, "Ca2": {"Vzz_1e21_V_per_m2": -4.3, "asymmetry": 0.63, "isotope": "43Ca", "quadrupole_coupling_size_MHz": 4.24, "highest_NQR_line_MHz": 0.872}, "Ca3": {"Vzz_1e21_V_per_m2": -9.77, "asymmetry": 0.32, "isotope": "43Ca", "quadrupole_coupling_size_MHz": 9.64, "highest_NQR_line_MHz": 2.04}, "Sb": {"Vzz_1e21_V_per_m2": -5.74, "asymmetry": 0.2, "Vzz_axis": "along b (towards a neighbouring Ca)", "isotope": "121Sb", "quadrupole_coupling_size_MHz": 75.4, "highest_NQR_line_MHz": 22.4}, "N": {"Vzz_1e21_V_per_m2": 1.5, "asymmetry": 0.05, "isotope": "14N", "quadrupole_coupling_size_MHz": 0.739, "highest_NQR_line_MHz": 0.563}, "Te": {"Vzz_1e21_V_per_m2": -4.31, "asymmetry": 0.35}}}, "ground_state": {"method": "r²SCAN+rVV10", "program": "dft", "energy_above_hull_meV_per_atom": 26, "magnetic_order": "none"}, "notes_on_the_results": {"notes": ["By Löwdin's projections, Sb's p orbital along the axis of Vzz holds 1.46 electrons, and the two across it 1.42 each on average. These counts move charge from anions to cations, so they compare only between sites with like neighbours, and to about 0.03 electron. In our tests an imbalance of under 0.2 electron followed the gradient poorly."]}, "run_times": {"this_property": ["r²SCAN+rVV10 single point with electric field gradients (14 atoms, 120 k-points): 21 s on 4 vCPUs (AMD EPYC).", "r²SCAN+rVV10 single point (14 atoms, 120 k-points): 27 s on 4 vCPUs (AMD EPYC).", "Together these used 3.2 vCPU-minutes."]}}